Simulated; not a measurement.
{"material": "amorphous Sb₂₇Ga₁₇Te₅₀Se₆", "nominal_atomic_percent": {"Ga": 17.0, "Sb": 27.0, "Se": 6.0, "Te": 50.0}, "how_its_cells_were_made": "A learned potential (a NEP) cooled 6 melts of about 100 atoms (starting temperature 1200 K) at 0.7 K/ps, under 0.3 GPa, and another, PET-MAD, annealed them. VASP, in r²SCAN+rVV10 without spin, then relaxed each glass's atoms and volume at 0 K. The melts were cooled under a load, which was chosen to bring six trial glasses near their measured densities. So fast a quench leaves more disorder than a real glass has, and the composition may really crystallise or unmix.", "cell": "Number 3 of 6. One cell's values scatter about the glass's.", "atoms_in_the_cell": {"Ga": 17, "Sb": 27, "Se": 6, "Te": 50}, "structure": {"method": "A learned potential's quench, last relaxed in r²SCAN+rVV10 by our DFT code.", "cubic_cell_side_angstrom": 15.036, "positions_angstrom": {"Ga": [[11.16, 13.34, 7.42], [13.96, 9.76, 2.49], [4.51, 12.29, 4.07], [12.36, 2.22, 9.02], [2.01, 4.21, 0.7], [7.93, 14.19, 4.87], [1.31, 13.03, 3.11], [4.57, 11.53, 13.29], [13.08, 8.07, 4.98], [5.94, 9.34, 4.94], [9.57, 1.08, 1.48], [5.24, 14.4, 10.85], [10.87, 1.64, 5.29], [8.11, 4.23, 14.25], [7.86, 7.5, 1.14], [14.27, 3.17, 13.04], [0.21, 1.59, 1.52]], "Sb": [[2.29, 8.88, 14.83], [7.03, 4.93, 10.12], [10.39, 12.07, 10.65], [0.69, 13.46, 13.47], [2.66, 0.66, 13.23], [3.49, 10.42, 7.35], [1.61, 1.07, 5.09], [4.02, 6.07, 7.16], [1.53, 6.86, 10.58], [0.03, 6.94, 14.33], [7.76, 11.99, 0.91], [6.19, 2.85, 2.97], [6.54, 8.32, 14.03], [4.85, 2.58, 5.55], [10.68, 13.97, 13.64], [8.55, 4.08, 4.1], [10.89, 9.48, 7.75], [10.81, 9.4, 13.99], [4.04, 6.95, 13.55], [5.38, 2.96, 11.42], [1.83, 13.6, 8.95], [10.95, 5.15, 7.05], [0.92, 3.92, 5.33], [12.4, 6.16, 10.99], [13.2, 11.38, 10.39], [14.6, 5.1, 9.32], [9.3, 8.2, 4.96]], "Se": [[3.13, 0.46, 10.17], [3.54, 13.55, 2.33], [14.84, 0.06, 3.38], [10.59, 2.69, 3.06], [6.15, 4.42, 6.82], [9.07, 5.44, 1.09]], "Te": [[1.15, 12.2, 5.55], [14.46, 8.31, 11.95], [3.92, 13.54, 6.34], [6.9, 7.23, 3.65], [13.91, 0.91, 14.38], [6.11, 10.31, 11.53], [0.21, 7.74, 3.61], [12.26, 10.5, 4.33], [12.98, 2.69, 6.46], [9.51, 9.75, 1.51], [6.53, 14.97, 6.87], [12.44, 11.63, 13.67], [1.56, 8.17, 8.03], [2.4, 3.81, 7.86], [10.65, 14.08, 4.91], [8.75, 6.99, 7.49], [3.34, 4.62, 4.11], [9.04, 11.97, 8.15], [4.79, 6.61, 9.9], [5.29, 10.47, 0.62], [8.9, 2.68, 6.59], [14.77, 4.09, 2.06], [5.05, 14.15, 13.54], [6.04, 9.06, 7.48], [0.25, 0.45, 7.46], [2.83, 1.67, 1.04], [10.89, 0.11, 9.26], [8.37, 12.32, 13.19], [13.14, 11.52, 7.55], [10.65, 4.08, 9.78], [14.57, 13.92, 10.83], [10.86, 13.84, 1.39], [2.13, 10.96, 12.57], [7.21, 0.28, 2.49], [7.12, 11.68, 4.1], [12.71, 8.12, 0.72], [7.22, 1.02, 10.6], [11.21, 6.39, 4.04], [14.62, 2.5, 10.48], [9.73, 2.11, 14.16], [0.16, 11.66, 1.25], [12.39, 4.91, 13.48], [8.28, 6.13, 12.37], [3.57, 6.3, 1.21], [3.43, 9.87, 4.46], [13.03, 7.42, 7.58], [5.35, 12.14, 9.57], [10.53, 9.21, 10.56], [1.63, 4.36, 13.1], [5.65, 3.4, 14.16]]}}, "density": {"method": "The volume that VASP's r²SCAN+rVV10 gave after the learned potential's quench.", "known_error": "It was about 4% under the measured density in 32 chalcogenide glasses and films.", "g_per_cm3": 5.53}, "thermal_conductivity": {"method": "Calculated by the harmonic theory of Allen and Feldman, in r²SCAN+rVV10 without spin, by our plane-wave PAW DFT code. That relaxed the cell's atoms again at its volume, to 0.003 eV/Å, and found its force constants by perturbation theory, at 420 eV and Γ. They were interpolated to 4×4×4 wavevectors, with the long-ranged forces of the Born charges. A mode's diffusivity sums its couplings to the others by the heat flux, and we gave that sum's delta function a Gaussian's standard deviation of 0.3 meV, which is four spacings of the lower half of the modes. The modes have Bose–Einstein statistics, and the structure is frozen at every temperature. Anharmonicity, the long free paths of sound waves, any electrons' heat and a film's interfaces are left out.", "known_error": "It usually reads low, and it failed its check on changes. For about 35 chalcogenide glasses and films at room temperature, it gave a median of about 0.75 of the measured value, and 0.6 to 1.15 for eight in ten. Most bulk selenides read about 0.7, as did Ge₂Sb₂Te₅, the best-measured film, while one laboratory's films and two Te-rich glasses mostly read high. It followed the changes among bulk Ge–Ga–Se glasses, but among like tellurides it did worse than assuming none. Other temperatures are unchecked, and many such glasses soften or crystallise below 600 K.", "at_300_k_w_per_m_k": 0.143, "along_x_y_and_z_at_300_k_w_per_m_k": [0.118, 0.169, 0.142], "by_temperature_w_per_m_k": {"100 K": 0.134, "150 K": 0.139, "200 K": 0.142, "250 K": 0.143, "300 K": 0.143, "400 K": 0.144, "500 K": 0.144, "600 K": 0.144}}, "dielectric_response": {"method": "Perturbation theory in r²SCAN+rVV10 by our DFT code, on one shifted k-point, with the ions' part from the harmonic modes at Γ. One soft mode can dominate that part in a cell.", "known_error": "These weren't checked against measurements, and defect levels in a quenched cell's gap can inflate them. In 99 chalcogenide cells the electronic constant was a median 6% above that of a method in VASP, and the static one 9%. In this cell, the program warned that the k-points may be too few for this response.", "electronic_dielectric_constant": 14.2, "static_dielectric_constant": 37.1, "mean_born_charges_e": {"Ga": 2.42, "Sb": 2.38, "Se": -2.27, "Te": -1.84}}, "run_times": ["r²SCAN+rVV10 relaxation, perturbation theory with a field and Allen–Feldman sums in our DFT code (100 atoms): 4,197 s on 16 vCPUs (AMD EPYC)."]}